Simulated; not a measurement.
{"formula": "ErPtSi", "space_group": "Pnma", "property": "orbital make-up of the electronic states", "method": {"name": "r²SCAN, with Löwdin's projections of the states", "program": "our DFT code", "known_error": "In our tests on 61 crystals, our DFT code and VASP agreed within 0.05 eV on a centre and 1 point on a share nine times in ten, but another choice of orbitals often changes a share by 10 to 60% of itself, and typically moves a centre by 0.1 eV, or by 0.3 for an early metal's d and 0.7 for a metal's p."}, "notes": ["Our DFT code projects the states on free atoms' orbitals, made orthogonal by Löwdin's method, and our own script averages over energy, so counts and shares are approximate.", "A shell's centre is the mean energy of the middle 80% of its filled states, over all its element's atoms, and its marks are the means around their 10% and 90% points. Its count includes its share of the bonds, so a formally empty shell has one too.", "Energies are from the Fermi level, and states are counted down to −12 eV, or −17 for Er 5d and Si 3p. A shell may have gaps between its marks, so its centre is a mean and needn't be a level. Weight in a distant band can pull a mark far out, and the centre too.", "Densities of states are of both spins, and are converged to about 5%, except beside narrow peaks and in dips. Those at the Fermi level are averaged over about 0.1 eV, so beside a steep edge they take in its tail.", "The rest of the states lies in shells that aren't named, such as most elements' outer s, or in no orbital, as between the atoms. Most metals' empty p shells aren't projected on, so their neighbours' counts and shares take in part of that weight.", "The d shell of Er is wide enough to take in part of the neighbours' states, so its weight in the filled states and at the Fermi level can be too high.", "These states are calculated without spin–orbit coupling, which would split Pt 5d.", "The remaining notes are on the crystal's structure and ground state.", "A real form can lie above another if it is made at high pressure or temperature. DFT can also misrank two forms, as r²SCAN puts rutile above anatase, and hcp Co above bcc.", "Er is calculated as trivalent, with its 4f electrons held in the core, so their moment and levels are left out. Its PAW file is pslibrary's, regenerated with an added f projector that was set by agreement with VASP.", "The ground state's values with spin–orbit coupling are our DFT code's without it, plus the changes that VASP finds in r²SCAN, since our DFT code can't add it with our PAW files that hold 4f electrons in the core."], "caution": "The crystal's structure or ground state is in some doubt; see the notes after the results.", "structure": {"cell": {"a": 6.924, "b": 4.247, "c": 7.399}, "sites": [["Er", "4c", 0.0037, 0.25, 0.2014], ["Pt", "4c", 0.2995, 0.25, 0.9151], ["Si", "4c", 0.1871, 0.25, 0.5885]], "relaxed_in": "r²SCAN", "starting_structure": "a calculated one from the Materials Project"}, "values": {"filled_shells": {"Er 5d": {"electrons_per_atom": 2.2, "centre_eV": -3.12, "lower_mark_eV": -7.7, "upper_mark_eV": -0.4}, "Pt 5d": {"electrons_per_atom": 8.9, "centre_eV": -4.11, "lower_mark_eV": -5.6, "upper_mark_eV": -2.2}, "Si 3p": {"electrons_per_atom": 3.0, "centre_eV": -3.49, "lower_mark_eV": -6.1, "upper_mark_eV": -0.6}}, "states_at_the_fermi_level_per_eV_per_atom": 0.39, "mean_states_per_eV_per_atom_in_ranges_from_the_fermi_level": {"−1.5 to 0 eV": 0.53, "−0.3 to 0 eV": 0.42, "0 to 0.3 eV": 0.32, "0 to 1.5 eV": 0.41}, "shares_at_the_fermi_level_percent": {"Er 5d": 39, "Si 3p": 30, "Pt 5d": 19, "the rest": 12}, "states_at_the_fermi_level_per_eV_per_atom_of_its_element": {"Er 5d": 0.46, "Pt 5d": 0.22, "Si 3p": 0.35}}, "ground_state": {"method": "r²SCAN", "program": "our DFT code", "energy_above_hull_meV_per_atom": 8, "magnetic_order_without_4f_moments": "none"}, "notes_on_the_results": {"notes": ["Within 1.5 eV of the Fermi level the density of states, per eV and atom and averaged over about 0.1 eV, is highest (0.89) at +1.30 eV. Within 1.5 eV of the Fermi level it is lowest (0.22) at +0.75 eV.", "The remaining notes are on the crystal's structure and ground state.", "The crystal lies 8 meV per atom above another structure of this formula, one built by analogy with a form of ErPdSi, in space group Pmmn."]}, "run_times": {"this_property": ["Our DFT code, r²SCAN single point with density of states (12 atoms, 225 k-points, 1,440-point k-mesh for the density of states): 33 s on 16 vCPUs (AMD EPYC)."]}}